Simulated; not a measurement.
{"formula": "SiTe2", "space_group": "I-42d", "property": "effective masses", "method": {"name": "r²SCAN+rVV10 without spin–orbit coupling or phonons, as the bare bands' conductivity masses, averaged over each edge's carriers at 300 K", "program": "The DFT code and BoltzTraP2 26.3.1", "known_error": "In our tests against HSE06 with spin–orbit coupling, r²SCAN's mean masses were 8% off for the electrons of 12 semiconductors and 13% off for the holes of nine, which were mostly too light."}, "notes": ["A carrier's mass is the harmonic mean over directions.", "The distance to the next band is the least at one k-point, among the states within 0.1 eV of the edge.", "Spin–orbit coupling on its heavy atoms can change the masses markedly.", "Coordinates of k are in the reciprocal axes of the conventional cell.", "The remaining notes are on the crystal's structure and ground state.", "Without spin–orbit coupling, a narrow gap in r²SCAN+rVV10 of a compound of Sb, Te, Hg or Tl can be too wide as well as too narrow.", "With spin–orbit coupling a gap in r²SCAN+rVV10 is usually too narrow, so it needn't be nearer the real one than the gap without."], "structure": {"cell": {"a": 6.337, "c": 9.912}, "sites": [["Si", "4a", 0, 0, 0], ["Te", "8d", 0.2403, 0.25, 0.125]], "relaxed_in": "r²SCAN+rVV10", "starting_structure": "a calculated one from the Open Quantum Materials Database"}, "values": {"electron_mass_mₑ": 0.5, "electron_masses_by_direction_mₑ": {"in the ab plane": 0.55, "along c": 0.43}, "electron_density_of_states_mass_mₑ": 0.74, "effective_density_of_conduction_states_at_300_K_per_cm3": 1.6e+19, "conduction_bottom_at": "near k = (0, 0, 0.9)", "distance_to_the_next_conduction_band_eV": 0.0, "hole_mass_mₑ": 0.53, "hole_masses_by_direction_mₑ": {"in the ab plane": 0.69, "along c": 0.36}, "hole_density_of_states_mass_mₑ": 0.51, "effective_density_of_valence_states_at_300_K_per_cm3": 9.2e+18, "valence_top_at": "Γ", "distance_to_the_next_valence_band_eV": 0.4}, "ground_state": {"method": "r²SCAN+rVV10", "program": "dft", "energy_above_hull_meV_per_atom": 3, "magnetic_order": "none"}, "run_times": {"this_property": ["r²SCAN+rVV10 single point with band energies, 3 runs (6 atoms, 75 k-points): from 7 s (bands at 1 k-point) to 17 s (bands at 89 k-points) on 4 vCPUs (AMD EPYC), summing to 35 s.", "r²SCAN+rVV10 single point with band energies, 4 runs (6 atoms, 75 k-points): from 7 s (bands at 203 k-points) to 15 s (bands at 320 k-points) on 16 vCPUs (AMD EPYC), summing to 47 s.", "BoltzTraP2, band interpolation and Boltzmann transport (6 atoms, 5 bands, 543 irreducible k-points): 13 s on 4 vCPUs (AMD EPYC).", "Together these used 16 vCPU-minutes."]}}